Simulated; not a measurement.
{"formula": "MgFeCl5", "space_group": "C2/c", "property": "effective masses", "method": {"name": "r²SCAN+U+rVV10 without spin–orbit coupling or phonons, as the bare bands' conductivity masses, averaged over each edge's carriers at 300 K", "program": "The DFT code and BoltzTraP2 26.3.1"}, "notes": ["A carrier's mass is the harmonic mean over directions.", "The distance to the next band is the least at one k-point, among the states within 0.1 eV of the edge.", "The moments are held in their order, which a real crystal may have lost at 300 K. Another order, even of nearly the same energy, can halve or double a heavy mass.", "Values are capped at 50 mₑ. A heavier mass is only rough, and the interpolation's noise can make it far too light.", "These masses can depend strongly on the U, and with the same U two codes differed by a quarter in one of our tests. Real carriers in such a crystal may hop as small polarons, which are left out.", "The remaining notes are on the crystal's structure and ground state.", "In our tests on five chlorides and bromides, the gap in r²SCAN with a U was up to 1.5 eV too narrow.", "r²SCAN+U+rVV10 can choose the wrong magnetic order, or give one to a crystal that really has none."], "caution": "Some of these results are doubtful; see the notes after them.", "structure": {"cell": {"a": 9.644, "b": 9.175, "c": 9.277, "beta": 118.52}, "sites": [["Mg", "4a", 0, 0, 0], ["Fe", "4e", 0, 0.4016, 0.25], ["Cl", "4e", 0, 0.9307, 0.25], ["Cl", "8f", 0.0316, 0.2725, 0.4647], ["Cl", "8f", 0.2042, 0.4486, 0.8421]], "relaxed_in": "r²SCAN+U+rVV10 (U = 2.5 eV on Fe)", "starting_structure": "a calculated one from the Alexandria database"}, "values": {"electron_mass_mₑ": "over 50", "electron_masses_by_direction_mₑ": {"at 10° from the normal to the bc plane": 25, "at 10° from c": "over 50", "along b": "over 50"}, "electron_density_of_states_mass_mₑ": 21, "effective_density_of_conduction_states_at_300_K_per_cm3": 2.4e+21, "distance_to_the_next_conduction_band_of_its_spin_eV": 0.0, "hole_mass_mₑ": 11, "hole_masses_by_direction_mₑ": {"along c": 5.5, "normal to the bc plane": 12, "along b": 42}, "hole_density_of_states_mass_mₑ": 12, "effective_density_of_valence_states_at_300_K_per_cm3": 1e+21, "distance_to_the_next_valence_band_of_its_spin_eV": 0.0}, "ground_state": {"method": "r²SCAN+U+rVV10", "program": "dft", "energy_above_hull_meV_per_atom": 95, "magnetic_order": "antiferromagnetic"}, "notes_on_the_results": {"notes": ["Electrons: 25.1 mₑ at 10° from the normal to the bc plane, 86 at 10° from c and 210 along b, with a harmonic mean of 53. Their density-of-states mass, with all bands and valleys, is 20.8 mₑ. At the edge's own wavevector, the next band of its spin lies 0.01 eV higher. Among the states within 0.1 eV of the edge, that vertical distance falls to zero.", "The magnetic cell is twice as large as the crystal's primitive cell. That folds the bands, so the next band can be the same one, brought from another wavevector."], "on_the_method": {"known_error": "We have no test on magnets or on bands as narrow as its electrons' and holes', whose masses depend strongly on the functional and the U, and whose real carriers often hop as small polarons."}}, "run_times": {"this_property": ["r²SCAN+U+rVV10 single point with band energies, 8 runs (28 atoms, 64 k-points, spin-polarised): from 45 s (bands at 1 k-point) to 5.1 min (bands at 160 k-points) on 16 vCPUs, summing to 23 min.", "BoltzTraP2, band interpolation and Boltzmann transport (28 atoms, 36 bands, 270 irreducible k-points): 9 s on 4 vCPUs (AMD EPYC).", "Together these used 6.2 vCPU-hours."]}}